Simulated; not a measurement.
{"material": "amorphous Sb₂₈Se₅₂Te₂₀", "nominal_atomic_percent": {"Sb": 28.0, "Se": 52.0, "Te": 20.0}, "how_its_cells_were_made": "A learned potential (a NEP) cooled 6 melts of about 100 atoms (starting temperature 1200 K) at 0.7 K/ps, under 0.3 GPa, and another, PET-MAD, annealed them. VASP, in r²SCAN+rVV10 without spin, then relaxed each glass's atoms and volume at 0 K. The melts were cooled under a load, which was chosen to bring six trial glasses near their measured densities. So fast a quench leaves more disorder than a real glass has, and the composition may really crystallise or unmix.", "cell": "Number 1 of 6. One cell's values scatter about the glass's.", "atoms_in_the_cell": {"Sb": 28, "Se": 52, "Te": 20}, "structure": {"method": "A learned potential's quench, last relaxed in r²SCAN+rVV10 by our DFT code.", "cubic_cell_side_angstrom": 14.64, "positions_angstrom": {"Sb": [[12.96, 5.9, 12.62], [10.56, 5.89, 8.82], [7.71, 3.47, 7.08], [13.3, 12.38, 4.83], [6.16, 11.98, 12.35], [14.5, 0.48, 13.1], [12.68, 1.92, 10.0], [3.13, 4.73, 3.08], [6.99, 5.3, 3.14], [0.82, 5.5, 7.48], [11.17, 2.45, 0.94], [8.23, 3.04, 13.22], [2.99, 13.86, 10.87], [5.06, 11.58, 4.26], [1.84, 12.51, 2.14], [14.61, 2.01, 3.65], [12.89, 5.48, 3.1], [11.2, 8.99, 6.19], [7.55, 8.53, 5.11], [2.39, 12.17, 7.36], [4.67, 4.24, 13.76], [10.71, 13.25, 7.68], [1.15, 9.22, 5.49], [3.88, 0.59, 6.09], [10.95, 2.04, 5.01], [4.46, 7.83, 9.79], [10.2, 6.95, 0.5], [3.53, 0.51, 14.5]], "Se": [[5.58, 13.67, 10.5], [13.17, 3.46, 5.34], [4.94, 11.12, 1.33], [10.28, 0.86, 10.5], [13.83, 12.15, 7.43], [3.09, 7.05, 0.22], [3.37, 5.1, 7.81], [12.72, 5.06, 10.08], [12.75, 7.11, 0.91], [11.93, 14.25, 14.09], [10.35, 5.78, 12.81], [13.41, 2.73, 12.34], [1.41, 13.28, 4.53], [5.05, 4.83, 4.82], [6.29, 7.75, 2.75], [12.81, 8.39, 11.89], [10.64, 11.85, 5.45], [4.86, 9.71, 7.95], [7.19, 13.99, 13.68], [4.54, 1.55, 8.55], [8.52, 5.95, 5.15], [14.13, 11.35, 1.47], [4.96, 12.92, 6.77], [13.61, 9.81, 4.21], [4.54, 3.14, 1.51], [3.08, 12.82, 13.24], [2.34, 11.51, 9.91], [10.55, 4.39, 2.62], [5.8, 2.17, 12.68], [7.05, 5.74, 8.07], [2.61, 9.53, 3.34], [1.03, 6.66, 5.15], [8.45, 14.51, 7.22], [12.3, 0.41, 6.6], [7.11, 5.26, 14.04], [1.33, 0.32, 1.33], [9.93, 8.23, 3.54], [3.84, 9.48, 11.76], [10.31, 9.53, 14.33], [5.04, 8.32, 6.08], [8.61, 1.89, 0.9], [2.28, 2.02, 12.82], [13.94, 11.56, 13.75], [7.56, 11.15, 4.59], [2.12, 3.04, 4.77], [1.82, 0.08, 7.69], [14.38, 3.81, 1.72], [10.15, 3.38, 8.06], [11.73, 0.73, 2.81], [12.05, 6.5, 6.8], [6.76, 2.2, 9.19], [8.9, 8.93, 7.43]], "Te": [[7.17, 7.82, 10.88], [7.28, 10.36, 0.79], [9.95, 9.79, 11.12], [1.47, 8.85, 1.09], [0.35, 9.45, 12.69], [8.63, 14.25, 4.7], [2.8, 3.72, 9.86], [10.42, 13.52, 12.19], [5.12, 8.0, 13.48], [10.51, 10.31, 2.16], [13.29, 9.75, 8.16], [6.47, 1.33, 4.27], [1.79, 5.97, 11.4], [6.82, 5.01, 10.55], [1.03, 7.69, 9.35], [8.6, 12.81, 0.83], [14.14, 14.1, 10.46], [8.03, 11.54, 10.18], [12.06, 11.67, 10.77], [5.37, 13.88, 2.64]]}}, "density": {"method": "The volume that VASP's r²SCAN+rVV10 gave after the learned potential's quench.", "known_error": "It was about 4% under the measured density in 32 chalcogenide glasses and films.", "g_per_cm3": 5.33}, "thermal_conductivity": {"method": "Calculated by the harmonic theory of Allen and Feldman, in r²SCAN+rVV10 without spin, by our plane-wave PAW DFT code. That relaxed the cell's atoms again at its volume, to 0.003 eV/Å, and found its force constants by perturbation theory, at 300 eV and Γ. They were interpolated to 4×4×4 wavevectors. The long-ranged forces of the Born charges are left out in this cell, where the filled and empty levels at that k-point, which may be a defect's, lie within 0.5 eV, and the levels there are smeared by 0.05 eV. A mode's diffusivity sums its couplings to the others by the heat flux, and we gave that sum's delta function a Gaussian's standard deviation of 0.3 meV, which is four spacings of the lower half of the modes. The modes have Bose–Einstein statistics, and the structure is frozen at every temperature. Anharmonicity, the long free paths of sound waves, any electrons' heat and a film's interfaces are left out.", "known_error": "It usually reads low, and it failed its check on changes. For about 35 chalcogenide glasses and films at room temperature, it gave a median of about 0.75 of the measured value, and 0.6 to 1.15 for eight in ten. Most bulk selenides read about 0.7, as did Ge₂Sb₂Te₅, the best-measured film, while one laboratory's films and two Te-rich glasses mostly read high. It followed the changes among bulk Ge–Ga–Se glasses, but among like tellurides it did worse than assuming none. Other temperatures are unchecked, and many such glasses soften or crystallise below 600 K.", "at_300_k_w_per_m_k": 0.158, "along_x_y_and_z_at_300_k_w_per_m_k": [0.165, 0.154, 0.153], "by_temperature_w_per_m_k": {"100 K": 0.145, "150 K": 0.152, "200 K": 0.155, "250 K": 0.157, "300 K": 0.158, "400 K": 0.158, "500 K": 0.159, "600 K": 0.159}}, "run_times": ["r²SCAN+rVV10 relaxation, perturbation theory and Allen–Feldman sums in our DFT code (100 atoms): 1,182 s on 16 vCPUs (AMD EPYC)."]}